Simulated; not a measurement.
{"formula": "CaWF5", "space_group": "C2/c", "property": "surface energy and band edges", "of": {"face": "(1 0 -2)", "termination": "F, with CaWF3 at 0.27 Å beneath it as cut"}, "method": {"name": "r²SCAN+U (U = 3 eV on W) on a slab, with HSE06 for the band edges that are marked so", "program": "dft", "known_error": "Magnets with a gap are untested, and on ten faces of other crystals ionisation energies were on average 0.8 eV too low in r²SCAN and 0.4 eV off in HSE06, and up to 1.7 and 1.1 too low. No slab in those tests had a U."}, "notes": ["The slab was started in the crystal's magnetic order, and no other was tried at the face.", "The band edges are the crystal's own, and leave out the face's states in the gap.", "The moments are sizes, for each element's outermost atoms, however deep those lie. Each is within a sphere whose radius is about 0.4 of its atom's shortest bond, so a change in that bond at the face changes the value by that alone.", "The cut breaks 7.0 Ca–F (2.30 to 2.47 Å) and 3.5 W–F (2.09 Å) bonds per nm², for the two new faces together.", "With a U, the d or f electrons at a face may have several states, and no other was sought.", "The slab is bare and stoichiometric. A learned potential (PET-OMat) chose its cut and starting positions, from which r²SCAN+U relaxed it, with its middle held. A reconstruction may have been missed.", "The values leave out spin–orbit coupling.", "The remaining notes are on the crystal's structure and ground state.", "The gap in r²SCAN+U may be too narrow, but a U on Mo or W can also open a gap in a crystal that is really a metal.", "The magnetic orders were compared without spin–orbit coupling, which is strong on W, and can change which is lowest.", "r²SCAN+U can choose the wrong magnetic order, or give one to a crystal that really has none."], "caution": "The crystal's structure or ground state is in some doubt; see the notes after the results.", "values": {"surface_energy_J_per_m2": 0.59, "ionisation_energy_eV": 5.09, "electron_affinity_eV": 1.57, "ionisation_energy_hse06_eV": 4.65, "electron_affinity_hse06_eV": 1.39, "gap_at_face_eV": 2.75, "filled_surface_states_above_valence_top_eV": 0.11, "empty_surface_states_below_conduction_bottom_eV": 0.66, "tensile_surface_stress_averaged_over_directions_N_per_m": 0.5, "outer_atoms_move_out_from_slab_middle_A": {"F": -0.21}, "moment_within_spheres_of_topmost_atoms_μB": {"W": 1.34}, "their_moment_within_spheres_in_the_crystal_μB": {"W": 1.46}}, "structure": {"cell": {"a": 9.248, "b": 6.797, "c": 7.78, "beta": 113.97}, "sites": [["Ca", "4e", 0, 0.4656, 0.25], ["W", "4a", 0, 0, 0], ["F", "4e", 0, 0.1133, 0.25], ["F", "8f", 0.0087, 0.3036, 0.9701], ["F", "8f", 0.2406, 0.0286, 0.627]], "relaxed_in": "r²SCAN+U (U = 3 eV on W)", "starting_structure": "a calculated one from the Alexandria database", "slab": {"atoms": 126, "thickness_A": 17.5, "surface_cell": {"a": 6.8, "b": 16.9, "gamma": 90.0}}}, "ground_state": {"method": "r²SCAN+U", "program": "dft", "energy_above_hull_meV_per_atom": 49, "magnetic_order": "antiferromagnetic"}, "notes_on_the_results": {"notes": ["The remaining notes are on the crystal's structure and ground state.", "The lowest calculated mixture of competing phases rests on the fitted energy of W, with which that metal's compounds are usually off by 0.1 eV for each of its atoms, and seldom by over 0.3. Alloys and other metal-rich compounds of W are left out in r²SCAN+U, and one of them might lower the mixture.", "In rougher runs, whose k-points may differ, another magnetic order lies only 2.2 meV per W above the one that is given, and has a gap in r²SCAN+U that is about 0.3 eV narrower."]}, "run_times": {"this_property": ["The learned potential PET-OMat, first guess at the structure, which DFT may not use (14 atoms): 10 s on 4 vCPUs (Intel Xeon).", "The learned potential PET-OMat, screening and relaxations of candidate slabs, 4 runs: from 95 s (at most 96 atoms, 1 face) to 12 min (at most 96 atoms, 15 faces) on 16 vCPUs (AMD EPYC), summing to 27 min.", "r²SCAN+U relaxation in a fixed cell, 9 runs (spin-polarised, cell with vacuum): from 86 s (84 atoms, 3 k-points, 11 steps) to 27 min (70 atoms, 35 k-points, 7 steps) on 16 vCPUs, summing to 53 min.", "r²SCAN+U single point, 21 runs (spin-polarised): from 6 s (14 atoms, 64 k-points) to 28 min (70 atoms, 70 k-points, cell with vacuum) on 16 vCPUs, summing to 96 min.", "r²SCAN+U single point with band energies, 3 runs (spin-polarised, cell with vacuum): from 5.1 min (126 atoms, 6 k-points, bands at 17 k-points) to 13 min (140 atoms, 6 k-points, bands at 17 k-points) on 16 vCPUs, summing to 24 min.", "r²SCAN+U single point with band energies, 2 runs (14 atoms, bands at 1 k-point, spin-polarised): 26 s (45 k-points) and 27 s (30 k-points) on 4 vCPUs (Intel Xeon).", "HSE06 single point, 6 runs (spin-polarised): from 24 s (14 atoms, 30 k-points) to 15 min (84 atoms, 4 k-points, cell with vacuum) on 16 vCPUs, summing to 44 min.", "PBEsol+U single point (14 atoms, 15 k-points, spin-polarised): 8 s on 4 vCPUs (AMD EPYC).", "Together these used 66 vCPU-hours.", "These runs were for 5 cuts of its faces together."]}}